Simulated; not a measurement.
{"formula": "CuV2O6", "space_group": "P-1", "property": "phonon spectrum", "method": {"name": "harmonic phonons by finite displacements in r²SCAN", "program": "The DFT code for the forces and phonopy 4.13 for the interpolation, with our own scripts for the force constants and sums", "known_error": "In our tests of r²SCAN on magnetic insulators, mostly with a U, the highest optical frequency at Γ, without any longitudinal shift, was typically 1% from the measured one and at worst 35% (17 crystals), and the entropy, which lacks the spins' part, up to 22% too low (4)."}, "notes": ["The force constants are from frozen waves at 8 distinct wavevectors, on a superlattice that is at least 7 Å across.", "The LO–TO splitting is from Born charges and ε∞ found by perturbation theory with PBEsol+U, on the crystal as relaxed in PBEsol+U, so the longitudinal modes and the highest frequency are less sure than the rest.", "The optical frequencies at Γ are without the shift of the longitudinal modes.", "The sums over the modes are given whether or not the crystal survives to each temperature, and leave out anharmonicity, thermal expansion and the spins' part.", "An instability between the calculated wavevectors could be missed, as could a weak one to a uniform strain.", "The Debye temperature is that of a Debye spectrum with the same mean frequency, and can lie far from the usual one, which rests on the sound waves.", "The dispersion's lines are in the reciprocal axes of the conventional cell, and run from Γ up to the wave that doubles the primitive cell. A point with * is interpolated, which is least sure for the lowest branches, and can make a real mode imaginary. At ζ = 0 the longitudinal modes have their shift for that direction. On a superlattice under 10 Å across, a low mode with * can be off by half or more, as one was in our test of HfVGe. Here the interpolation may well make the lowest modes too soft.", "Wavevectors q are in the reciprocal axes of the conventional cell.", "The remaining notes are on the crystal's structure and ground state.", "r²SCAN can choose the wrong magnetic order, or give one to a crystal that really has none."], "caution": "Some of these results are doubtful; see the notes after them.", "values": {"has_imaginary_modes": false, "highest_frequency_cm-1": 994, "optical_frequencies_at_gamma_cm-1": [104, 115, 176, 182, 189, 218, 254, 265, 284, 290, 314, 371, 372, 380, 441, 448, 504, 549, 575, 756, 843, 846, 892, 959], "highest_longitudinal_frequency_at_gamma_cm-1": 994, "frequencies_at_zone_boundary_cm-1": {"q = (0, 0, 1/2)": [29, 62, 98, 108, 129, 147, 164, 191, 224, 226, 270, 282, 295, 326, 355, 386, 393, 422, 460, 503, 550, 633, 756, 843, 857, 954, 960], "q = (1/2, 1/2, 0)": [42, 114, 128, 137, 141, 176, 231, 233, 242, 248, 296, 335, 347, 368, 388, 405, 417, 441, 450, 476, 496, 743, 756, 875, 893, 919, 927], "q = (1/2, 1/2, 1/2)": [50, 113, 136, 153, 171, 175, 196, 224, 234, 290, 292, 310, 345, 352, 397, 409, 425, 426, 457, 476, 495, 743, 758, 880, 888, 916, 929], "q = (0, 1/2, 1/2)": [62, 76, 101, 119, 127, 171, 173, 184, 207, 247, 270, 284, 296, 309, 352, 362, 380, 419, 469, 506, 550, 594, 756, 863, 900, 939, 981], "q = (0, 1/2, 0)": [65, 82, 98, 98, 147, 165, 171, 198, 226, 228, 269, 281, 288, 300, 339, 354, 427, 448, 460, 504, 550, 567, 756, 856, 878, 959, 983], "q = (1/2, 0, 1/2)": [70, 83, 102, 143, 169, 171, 203, 218, 259, 282, 302, 319, 350, 363, 382, 406, 411, 429, 452, 479, 504, 761, 779, 837, 871, 915, 930], "q = (1/2, 0, 0)": [71, 109, 112, 132, 146, 158, 233, 234, 245, 254, 309, 330, 334, 360, 402, 408, 415, 426, 454, 483, 498, 754, 782, 848, 866, 919, 924]}, "dispersion_cm-1": {"(ζ, 0, 0)": {"ζ = 0": [0, 0, 0, 104, 115, 176, 183, 189, 229, 255, 265, 284, 309, 314, 371, 376, 393, 441, 449, 549, 575, 756, 758, 843, 853, 905, 959], "ζ = 1/4*": [56, 79, 101, 128, 152, 176, 198, 214, 242, 263, 283, 305, 329, 357, 363, 389, 397, 434, 448, 517, 520, 753, 779, 846, 861, 907, 948], "ζ = 1/2": [71, 109, 112, 132, 146, 158, 233, 234, 245, 254, 309, 330, 334, 360, 402, 408, 415, 426, 454, 483, 498, 754, 782, 848, 866, 919, 924]}, "(0, ζ, 0)": {"ζ = 0": [0, 0, 0, 104, 121, 176, 182, 189, 236, 255, 266, 284, 293, 314, 371, 372, 386, 441, 450, 504, 549, 575, 756, 843, 884, 959, 991], "ζ = 1/4*": [30, 46, 64, 108, 124, 160, 191, 200, 232, 246, 263, 282, 288, 311, 344, 373, 404, 450, 453, 504, 548, 572, 756, 851, 880, 959, 987], "ζ = 1/2": [65, 82, 98, 98, 147, 165, 171, 198, 226, 228, 269, 281, 288, 300, 339, 354, 427, 448, 460, 504, 550, 567, 756, 856, 878, 959, 983]}, "(0, 0, ζ)": {"ζ = 0": [0, 0, 0, 104, 120, 176, 189, 189, 218, 255, 268, 284, 291, 314, 371, 375, 385, 441, 450, 504, 549, 625, 756, 843, 858, 959, 966], "ζ = 1/4*": [21, 41, 71, 105, 116, 169, 175, 189, 220, 246, 261, 287, 296, 319, 359, 382, 391, 429, 457, 504, 549, 629, 756, 843, 858, 957, 963], "ζ = 1/2": [29, 62, 98, 108, 129, 147, 164, 191, 224, 226, 270, 282, 295, 326, 355, 386, 393, 422, 460, 503, 550, 633, 756, 843, 857, 954, 960]}}, "density_of_states": {"bin_width_cm-1": 50, "percent_of_modes": [1, 6, 10, 9, 8, 9, 8, 9, 8, 6, 3, 2, 1, 1, 1, 4, 2, 6, 5, 2]}, "mean_frequency_cm-1": 407, "mean_frequency_by_element_cm-1": {"Cu": 196, "V": 389, "O": 448}, "debye_temperature_of_the_mean_frequency_K": 780, "widest_gap_cm-1": 34, "branch_groups": [{"branches": 23, "range_cm-1": [0, 801], "kinetic_energy_percent": {"O": 65, "V": 22, "Cu": 13}}, {"branches": 4, "range_cm-1": [835, 994], "kinetic_energy_percent": {"O": 78, "V": 22}}], "zero_point_energy_meV_per_atom": 75.6, "vibrational_free_energy_meV_per_atom": {"50 K": 75, "100 K": 74, "200 K": 65, "298 K": 49, "600 K": -33, "1000 K": -197}, "vibrational_entropy_J_per_K_mol_atoms": {"50 K": 1.4, "100 K": 4.8, "200 K": 12.2, "298 K": 18.6, "600 K": 33.0, "1000 K": 44.9}, "isochoric_heat_capacity_J_per_K_mol_atoms": {"50 K": 2.8, "100 K": 7.4, "200 K": 14.2, "298 K": 18.0, "600 K": 22.5, "1000 K": 24.0}, "isochoric_specific_heat_at_298_K_J_per_g_K": 0.619, "mean_on_site_force_constant_N_per_m": {"Cu": 205, "V": 652, "O": 258}, "rms_displacement_along_one_axis_at_298_K_Å": null, "rms_displacement_along_one_axis_at_0_K_Å": null, "rms_displacement_by_axis_at_298_K_Å": null}, "measured": ["Measured: heat capacity 175.1 J/(mol K), or 19.46 J/(K·mol of atoms) (powder, 320 K, DSC).", "Measured: heat capacity 175.1 J/(mol K) (powder, 320 K, DSC)."], "structure": {"cell": {"a": 3.592, "b": 4.904, "c": 6.681, "alpha": 77.6, "beta": 86.51, "gamma": 73.87}, "sites": [["Cu", "1a", 0, 0, 0], ["V", "2i", 0.2122, 0.548, 0.681], ["O", "2i", 0.081, 0.8651, 0.752], ["O", "2i", 0.2856, 0.2825, 0.8877], ["O", "2i", 0.2733, 0.4688, 0.3986]], "relaxed_in": "r²SCAN", "starting_structure": "a calculated one from the Materials Project"}, "ground_state": {"method": "r²SCAN", "program": "dft", "energy_above_hull_meV_per_atom": 0, "magnetic_order": "ferromagnetic", "kind_of_order_is_decided_in_this_method": false}, "notes_on_the_results": {"notes": ["No mode is imaginary at the wavevectors that were calculated. Between them the interpolation dips to 24i cm⁻¹ in a few modes, which is probably its own error. Calculated directly at q = (1/8, 1/8, 0), where it gave 13i, the lowest mode is 39 cm⁻¹.", "The zone's boundary is listed only where a wave doubles the cell. The softest mode there has 44% of its kinetic energy on O, 33% on V and 23% on Cu. O moves furthest.", "The displacements are unsettled and may be far off, and the sums at 50 to 200 K are less sure than the rest, since they rest on the longest waves, which the interpolation makes too soft.", "The forces are those of its calculated ferromagnetic order at 0 K.", "The remaining notes are on the crystal's structure and ground state.", "The magnetic order is undecided, since the lowest states are too close to rank with confidence.", "The gap depends on the order: in r²SCAN and on the same k-points, another state, with opposed spins and no net moment, has a gap that is 0.07 eV wider.", "Without a U, the gap in r²SCAN of a compound with moments on an open d shell can be several times too narrow."]}, "run_times": {"this_property": ["r²SCAN single point, 151 runs (spin-polarised): from 24 s (9 atoms, 288 k-points) to 15 min (72 atoms, 30 k-points) on 16 vCPUs, summing to 5.5 h.", "PBEsol+U single point, 4 runs (9 atoms, spin-polarised): from 10 s (105 k-points) to 20 s (60 k-points, light settings) on 4 vCPUs, summing to 55 s.", "PBEsol+U single point (9 atoms, 378 k-points, spin-polarised): 26 s on 16 vCPUs (Intel Xeon).", "PBEsol+U search for the lowest filling of the orbitals, 2 runs (9 atoms, 24 k-points, spin-polarised, light settings): 10 to 25 s each on 4 vCPUs (Intel Xeon).", "PBEsol+U relaxation (9 atoms, 105 k-points, spin-polarised, 11 steps): 82 s on 16 vCPUs (Intel Xeon).", "PBEsol+U single point with band energies, 3 runs (9 atoms, 378 k-points, spin-polarised): from 30 s (bands at 30 k-points) to 35 s (bands at 67 k-points) on 16 vCPUs (AMD EPYC), summing to 1.7 min.", "PBEsol+U DFPT permittivity and Born charges with their ground state (9 atoms, 140 k-points, 336-point k-mesh for the field's response in a reduced basis, spin-polarised): 3.3 min on 16 vCPUs (Intel Xeon).", "phonopy, phonon spectrum and thermal properties from given force constants (9 atoms): 4 s on 4 vCPUs (AMD EPYC).", "phonopy, phonon density of states from given force constants (9 atoms): 3 s on 4 vCPUs (AMD EPYC).", "phonopy, phonon dispersion from given force constants (9 atoms): 2 s on 4 vCPUs (AMD EPYC).", "Together these used 90 vCPU-hours."]}}